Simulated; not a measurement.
{"series": "dissociative adsorption, as the site changes (reaction: PH₃(g) → PH₂* + H*; crystal: Si; face: (001)-2×1; cover of the other sites: none)", "what_changes": "the site", "about": "These values are gathered from the members' own records, and the series may have further members that aren't given here. A pair of members is compared in the methods that have both. The methods disagree on it if two put it in opposite orders, each by more than any stated margin, and it's otherwise too close to tell if one is within that margin. Signs are counted likewise. A percentage is null where the mean size is within the margin. Agreement between methods doesn't show that they're right.", "quantities": [{"quantity": "the barrier from the lowest earlier minimum on the surface to the saddle, in eV", "methods_and_checks": ["Plane-wave PAW DFT on slabs in the DFT code, with no zero-point terms. A learned potential proposed the structures, r²SCAN+rVV10 converged them, and any other method is a single point on those. This sort of step missed our check against measurements. Against 3 measured activation energies of hydrides' and HCl's sticking on Si(001) and Ge(001), with zero-point terms added and the lowest of our mechanisms for each, r²SCAN+rVV10 was off by 0.33 eV on average (98% of their mean size), and too low in each. On the same structures the error was 0.26 eV (77%) in HSE06-D3(BJ), 0.21 eV (62%) in rev-vdW-DF2, 0.19 eV (57%) in RPBE. An apparent activation energy of sticking is only a rough measure of the saddle's energy from the gas. RPBE has no dispersion term, so can put a state that dispersion binds, as it does a large adsorbed molecule, far too high. The methods' agreement is therefore also counted without it."], "members": [{"member": "at facing atoms of two dimer rows (bare Si and bare Si)", "note": "Its own record lists a doubt.", "r²SCAN+rVV10": 0.38, "HSE06-D3(BJ)": 0.49, "rev-vdW-DF2": 0.33, "RPBE": 0.4}, {"member": "at neighbouring atoms of two dimers in one row (bare Si and bare Si)", "note": "Its own record lists a doubt.", "r²SCAN+rVV10": 0.43, "HSE06-D3(BJ)": 0.53, "rev-vdW-DF2": 0.41, "RPBE": 0.41}, {"member": "at the two atoms of one dimer (bare Si and bare Si)", "r²SCAN+rVV10": 0.71, "HSE06-D3(BJ)": 0.79, "rev-vdW-DF2": 0.69, "RPBE": 0.67}], "agreement": {"margin": 0.03, "all methods but RPBE": {"on_each_member's_sign": {"agree": 3, "disagree": 0}, "on_each_pair's_order": {"agree": 3, "disagree": 0}}, "all methods": {"on_each_member's_sign": {"agree": 3, "disagree": 0}, "on_each_pair's_order": {"agree": 2, "disagree": 0, "too_close_to_tell": 1}}, "HSE06-D3(BJ) against r²SCAN+rVV10": {"on_each_member's_sign": {"agree": 3, "disagree": 0}, "on_each_pair's_order": {"agree": 3, "disagree": 0}, "mean_difference": 0.0967, "mean_absolute_difference_as_percent_of_the_mean_size": 19.1, "mean_absolute_difference_in_changes_between_members_as_percent_of_their_mean_size": 9.1}, "rev-vdW-DF2 against r²SCAN+rVV10": {"on_each_member's_sign": {"agree": 3, "disagree": 0}, "on_each_pair's_order": {"agree": 3, "disagree": 0}, "mean_difference": -0.03, "mean_absolute_difference_as_percent_of_the_mean_size": 5.9, "mean_absolute_difference_in_changes_between_members_as_percent_of_their_mean_size": 9.1}, "RPBE against r²SCAN+rVV10": {"on_each_member's_sign": {"agree": 3, "disagree": 0}, "on_each_pair's_order": {"agree": 2, "disagree": 0, "too_close_to_tell": 1}, "mean_difference": -0.0133, "mean_absolute_difference_as_percent_of_the_mean_size": 5.3, "mean_absolute_difference_in_changes_between_members_as_percent_of_their_mean_size": 18.2}}}, {"quantity": "the largest rise on the whole way from the reactants to the products, any desorption included, in eV", "methods_and_checks": ["Plane-wave PAW DFT on slabs in the DFT code, with no zero-point terms. A learned potential proposed the structures, r²SCAN+rVV10 converged them, and any other method is a single point on those. This sort of step missed our check against measurements. Against 3 measured activation energies of hydrides' and HCl's sticking on Si(001) and Ge(001), with zero-point terms added and the lowest of our mechanisms for each, r²SCAN+rVV10 was off by 0.33 eV on average (98% of their mean size), and too low in each. On the same structures the error was 0.26 eV (77%) in HSE06-D3(BJ), 0.21 eV (62%) in rev-vdW-DF2, 0.19 eV (57%) in RPBE. An apparent activation energy of sticking is only a rough measure of the saddle's energy from the gas. RPBE has no dispersion term, so can put a state that dispersion binds, as it does a large adsorbed molecule, far too high. The methods' agreement is therefore also counted without it."], "members": [{"member": "at facing atoms of two dimer rows (bare Si and bare Si)", "note": "Its own record lists a doubt.", "r²SCAN+rVV10": 0.38, "HSE06-D3(BJ)": 0.49, "rev-vdW-DF2": 0.33, "RPBE": 0.4}, {"member": "at neighbouring atoms of two dimers in one row (bare Si and bare Si)", "note": "Its own record lists a doubt.", "r²SCAN+rVV10": 0.43, "HSE06-D3(BJ)": 0.53, "rev-vdW-DF2": 0.41, "RPBE": 0.41}, {"member": "at the two atoms of one dimer (bare Si and bare Si)", "r²SCAN+rVV10": 0.71, "HSE06-D3(BJ)": 0.79, "rev-vdW-DF2": 0.69, "RPBE": 0.67}], "agreement": {"margin": 0.03, "all methods but RPBE": {"on_each_member's_sign": {"agree": 3, "disagree": 0}, "on_each_pair's_order": {"agree": 3, "disagree": 0}}, "all methods": {"on_each_member's_sign": {"agree": 3, "disagree": 0}, "on_each_pair's_order": {"agree": 2, "disagree": 0, "too_close_to_tell": 1}}, "HSE06-D3(BJ) against r²SCAN+rVV10": {"on_each_member's_sign": {"agree": 3, "disagree": 0}, "on_each_pair's_order": {"agree": 3, "disagree": 0}, "mean_difference": 0.0967, "mean_absolute_difference_as_percent_of_the_mean_size": 19.1, "mean_absolute_difference_in_changes_between_members_as_percent_of_their_mean_size": 9.1}, "rev-vdW-DF2 against r²SCAN+rVV10": {"on_each_member's_sign": {"agree": 3, "disagree": 0}, "on_each_pair's_order": {"agree": 3, "disagree": 0}, "mean_difference": -0.03, "mean_absolute_difference_as_percent_of_the_mean_size": 5.9, "mean_absolute_difference_in_changes_between_members_as_percent_of_their_mean_size": 9.1}, "RPBE against r²SCAN+rVV10": {"on_each_member's_sign": {"agree": 3, "disagree": 0}, "on_each_pair's_order": {"agree": 2, "disagree": 0, "too_close_to_tell": 1}, "mean_difference": -0.0133, "mean_absolute_difference_as_percent_of_the_mean_size": 5.3, "mean_absolute_difference_in_changes_between_members_as_percent_of_their_mean_size": 18.2}}}, {"quantity": "the saddle's energy from the gas, in eV", "methods_and_checks": ["Plane-wave PAW DFT on slabs in the DFT code, with no zero-point terms. A learned potential proposed the structures, r²SCAN+rVV10 converged them, and any other method is a single point on those. This sort of step missed our check against measurements. Against 3 measured activation energies of hydrides' and HCl's sticking on Si(001) and Ge(001), with zero-point terms added and the lowest of our mechanisms for each, r²SCAN+rVV10 was off by 0.33 eV on average (98% of their mean size), and too low in each. On the same structures the error was 0.26 eV (77%) in HSE06-D3(BJ), 0.21 eV (62%) in rev-vdW-DF2, 0.19 eV (57%) in RPBE. An apparent activation energy of sticking is only a rough measure of the saddle's energy from the gas. RPBE has no dispersion term, so can put a state that dispersion binds, as it does a large adsorbed molecule, far too high. The methods' agreement is therefore also counted without it."], "members": [{"member": "at facing atoms of two dimer rows (bare Si and bare Si)", "note": "Its own record lists a doubt.", "r²SCAN+rVV10": -0.92, "HSE06-D3(BJ)": -0.93, "rev-vdW-DF2": -0.81, "RPBE": -0.31}, {"member": "at neighbouring atoms of two dimers in one row (bare Si and bare Si)", "note": "Its own record lists a doubt.", "r²SCAN+rVV10": -0.87, "HSE06-D3(BJ)": -0.9, "rev-vdW-DF2": -0.73, "RPBE": -0.3}, {"member": "at the two atoms of one dimer (bare Si and bare Si)", "r²SCAN+rVV10": -0.59, "HSE06-D3(BJ)": -0.63, "rev-vdW-DF2": -0.45, "RPBE": -0.04}], "agreement": {"margin": 0.03, "all methods but RPBE": {"on_each_member's_sign": {"agree": 3, "disagree": 0}, "on_each_pair's_order": {"agree": 2, "disagree": 0, "too_close_to_tell": 1}}, "all methods": {"on_each_member's_sign": {"agree": 3, "disagree": 0}, "on_each_pair's_order": {"agree": 2, "disagree": 0, "too_close_to_tell": 1}}, "HSE06-D3(BJ) against r²SCAN+rVV10": {"on_each_member's_sign": {"agree": 3, "disagree": 0}, "on_each_pair's_order": {"agree": 2, "disagree": 0, "too_close_to_tell": 1}, "mean_difference": -0.0267, "mean_absolute_difference_as_percent_of_the_mean_size": 3.4, "mean_absolute_difference_in_changes_between_members_as_percent_of_their_mean_size": 9.1}, "rev-vdW-DF2 against r²SCAN+rVV10": {"on_each_member's_sign": {"agree": 3, "disagree": 0}, "on_each_pair's_order": {"agree": 3, "disagree": 0}, "mean_difference": 0.13, "mean_absolute_difference_as_percent_of_the_mean_size": 16.4, "mean_absolute_difference_in_changes_between_members_as_percent_of_their_mean_size": 9.1}, "RPBE against r²SCAN+rVV10": {"on_each_member's_sign": {"agree": 3, "disagree": 0}, "on_each_pair's_order": {"agree": 2, "disagree": 0, "too_close_to_tell": 1}, "mean_difference": 0.577, "mean_absolute_difference_as_percent_of_the_mean_size": 72.7, "mean_absolute_difference_in_changes_between_members_as_percent_of_their_mean_size": 18.2}}}, {"quantity": "the adsorption energy, in eV", "methods_and_checks": ["Plane-wave PAW DFT on slabs in the DFT code, with no zero-point terms. A learned potential proposed the structures, r²SCAN+rVV10 converged them, and any other method is a single point on those. This sort of step missed our check against measurements. Against 3 measured activation energies of hydrides' and HCl's sticking on Si(001) and Ge(001), with zero-point terms added and the lowest of our mechanisms for each, r²SCAN+rVV10 was off by 0.33 eV on average (98% of their mean size), and too low in each. On the same structures the error was 0.26 eV (77%) in HSE06-D3(BJ), 0.21 eV (62%) in rev-vdW-DF2, 0.19 eV (57%) in RPBE. An apparent activation energy of sticking is only a rough measure of the saddle's energy from the gas. RPBE has no dispersion term, so can put a state that dispersion binds, as it does a large adsorbed molecule, far too high. The methods' agreement is therefore also counted without it."], "members": [{"member": "at facing atoms of two dimer rows (bare Si and bare Si)", "note": "Its own record lists a doubt.", "r²SCAN+rVV10": -1.3, "HSE06-D3(BJ)": -1.42, "rev-vdW-DF2": -1.14, "RPBE": -0.71}, {"member": "at neighbouring atoms of two dimers in one row (bare Si and bare Si)", "note": "Its own record lists a doubt.", "r²SCAN+rVV10": -1.3, "HSE06-D3(BJ)": -1.42, "rev-vdW-DF2": -1.14, "RPBE": -0.71}, {"member": "at the two atoms of one dimer (bare Si and bare Si)", "r²SCAN+rVV10": -1.3, "HSE06-D3(BJ)": -1.42, "rev-vdW-DF2": -1.14, "RPBE": -0.71}], "agreement": {"margin": 0.03, "all methods but RPBE": {"on_each_member's_sign": {"agree": 3, "disagree": 0}, "on_each_pair's_order": {"agree": 0, "disagree": 0, "too_close_to_tell": 3}}, "all methods": {"on_each_member's_sign": {"agree": 3, "disagree": 0}, "on_each_pair's_order": {"agree": 0, "disagree": 0, "too_close_to_tell": 3}}, "HSE06-D3(BJ) against r²SCAN+rVV10": {"on_each_member's_sign": {"agree": 3, "disagree": 0}, "on_each_pair's_order": {"agree": 0, "disagree": 0, "too_close_to_tell": 3}, "mean_difference": -0.12, "mean_absolute_difference_as_percent_of_the_mean_size": 9.2, "mean_absolute_difference_in_changes_between_members_as_percent_of_their_mean_size": null}, "rev-vdW-DF2 against r²SCAN+rVV10": {"on_each_member's_sign": {"agree": 3, "disagree": 0}, "on_each_pair's_order": {"agree": 0, "disagree": 0, "too_close_to_tell": 3}, "mean_difference": 0.16, "mean_absolute_difference_as_percent_of_the_mean_size": 12.3, "mean_absolute_difference_in_changes_between_members_as_percent_of_their_mean_size": null}, "RPBE against r²SCAN+rVV10": {"on_each_member's_sign": {"agree": 3, "disagree": 0}, "on_each_pair's_order": {"agree": 0, "disagree": 0, "too_close_to_tell": 3}, "mean_difference": 0.59, "mean_absolute_difference_as_percent_of_the_mean_size": 45.4, "mean_absolute_difference_in_changes_between_members_as_percent_of_their_mean_size": null}}}, {"quantity": "the reaction energy, in eV", "methods_and_checks": ["Plane-wave PAW DFT on slabs in the DFT code, with no zero-point terms. A learned potential proposed the structures, r²SCAN+rVV10 converged them, and any other method is a single point on those. This sort of step missed our check against measurements. Against 3 measured activation energies of hydrides' and HCl's sticking on Si(001) and Ge(001), with zero-point terms added and the lowest of our mechanisms for each, r²SCAN+rVV10 was off by 0.33 eV on average (98% of their mean size), and too low in each. On the same structures the error was 0.26 eV (77%) in HSE06-D3(BJ), 0.21 eV (62%) in rev-vdW-DF2, 0.19 eV (57%) in RPBE. An apparent activation energy of sticking is only a rough measure of the saddle's energy from the gas. RPBE has no dispersion term, so can put a state that dispersion binds, as it does a large adsorbed molecule, far too high. The methods' agreement is therefore also counted without it."], "members": [{"member": "at facing atoms of two dimer rows (bare Si and bare Si)", "note": "Its own record lists a doubt.", "r²SCAN+rVV10": -2.2, "HSE06-D3(BJ)": -2.16, "rev-vdW-DF2": -1.75, "RPBE": -1.36}, {"member": "at neighbouring atoms of two dimers in one row (bare Si and bare Si)", "note": "Its own record lists a doubt.", "r²SCAN+rVV10": -2.26, "HSE06-D3(BJ)": -2.24, "rev-vdW-DF2": -1.84, "RPBE": -1.46}, {"member": "at the two atoms of one dimer (bare Si and bare Si)", "r²SCAN+rVV10": -2.39, "HSE06-D3(BJ)": -2.42, "rev-vdW-DF2": -2.14, "RPBE": -1.74}], "agreement": {"margin": 0.03, "all methods but RPBE": {"on_each_member's_sign": {"agree": 3, "disagree": 0}, "on_each_pair's_order": {"agree": 3, "disagree": 0}}, "all methods": {"on_each_member's_sign": {"agree": 3, "disagree": 0}, "on_each_pair's_order": {"agree": 3, "disagree": 0}}, "HSE06-D3(BJ) against r²SCAN+rVV10": {"on_each_member's_sign": {"agree": 3, "disagree": 0}, "on_each_pair's_order": {"agree": 3, "disagree": 0}, "mean_difference": 0.01, "mean_absolute_difference_as_percent_of_the_mean_size": 1.3, "mean_absolute_difference_in_changes_between_members_as_percent_of_their_mean_size": 36.8}, "rev-vdW-DF2 against r²SCAN+rVV10": {"on_each_member's_sign": {"agree": 3, "disagree": 0}, "on_each_pair's_order": {"agree": 3, "disagree": 0}, "mean_difference": 0.373, "mean_absolute_difference_as_percent_of_the_mean_size": 16.4, "mean_absolute_difference_in_changes_between_members_as_percent_of_their_mean_size": 105.3}, "RPBE against r²SCAN+rVV10": {"on_each_member's_sign": {"agree": 3, "disagree": 0}, "on_each_pair's_order": {"agree": 3, "disagree": 0}, "mean_difference": 0.763, "mean_absolute_difference_as_percent_of_the_mean_size": 33.4, "mean_absolute_difference_in_changes_between_members_as_percent_of_their_mean_size": 100.0}}}]}